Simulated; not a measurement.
{"material": "amorphous Ti₀.₉B₀.₁O₁.₄₂N₀.₃₅ on GaN", "family": "amorphous insulators on GaN and silicon carbide", "design": {"channel": "GaN", "host": "Ti", "guest": "B", "share": 0.1, "nitrogen": 0.2}, "what": "one periodic stack of amorphous Ti₀.₉B₀.₁O₁.₄₂N₀.₃₅ and GaN(0001), with two interfaces", "formula": "Ga120Ti37B4H18N136O65", "method": "Quenched from the melt with the learned potential PET-MAD, and partly relaxed in r²SCAN with the channel's inner planes held. The barriers use this stack's line-up, HSE06 edges for the channel, and dielectric-dependent PBE0 edges for the vibrating glass. The channel is two mirrored halves, whose backs are capped with hydrogen and face each other across a gap.", "check_against_measurements": {"summary": "Barriers for holes were compared with 18 photoemission values from three groups, mostly of simple oxides on GaN. A change of insulator within one group's values was 0.63 eV off, against 1.03 eV for predicting no change, but among the metal oxides alone it was hardly better than predicting no change. Barriers for electrons failed the same check (1.6 eV off, no better than no change), and oxynitrides, the interface's own dipole and the other properties are unchecked.", "properties": {"barrier for holes": {"bar": "missed, with an error in a change of 0.63 eV, where 0.5 was allowed and predicting no change gives 1.03", "least_change_taken_as_resolved": "0.65 eV"}}, "failed": {"barrier for electrons": "an error in a change of 1.63 eV, against a bar of 0.50 and 1.60 for predicting no change"}}, "known_limit": "Against 12 measured cases on GaN and SiC, ten of this method's conduction edges were within about 0.8 eV, as often high as low. MgO's was about 3 eV too low, and that of an oxide of Al and Ti 1.5 eV too high. So a change in the barrier for electrons between insulators was no better than predicting none.", "caveats": ["By our own rule, a cell is partly crystallised if its cations' strongest Bragg peak is over half a perfect crystal's. Glassy ones have 0.15 to 0.4 of it, and some lie between.", "The hybrid's gaps of these glasses can miss those of real films by about 2 eV either way. Silica's is 9.9 eV against a measured 8.9 (Afanas'ev and Stesmans, 2000), and MgO's barriers on GaN are 2.3 eV for holes and 0.1 for electrons, against a measured 1.2 and 2.8 (Supardan and colleagues, 2019)."], "against_photoemission": "This very pair wasn't compared. In the check's TiO₂ on GaN, the insulator's conduction edge over the channel's valence edge is 0.53 eV above one group's measured value, and the barrier for holes is 0.34 eV above one group's measured value. Nitrogen moves the valence edge, and this design may miss by another amount.", "quench_ps": 13.8, "partly_crystallised": false, "strongest_bragg_peak_of_the_cations": 0.353, "barriers_ev": {"electrons": 0.263, "holes": 0.099}, "r2scan_gap_at_one_k_point_ev": 2.239, "largest_force_left_ev_angstrom": 0.32, "structure_from_learned_potential": {"lattice_angstrom": [[9.567, 5.524, 0.0], [-9.567, 5.524, 0.0], [0.0, 0.0, 45.617]], "sites_fractional": [["Ga", 0.0017, 0.503, 0.6193], ["Ga", 0.1635, 0.8335, 0.6156], ["Ga", 0.9976, 0.0033, 0.6154], ["Ga", 0.1645, 0.334, 0.6146], ["Ga", 0.3322, 0.6683, 0.613], ["Ga", 0.3292, 0.168, 0.6132], ["Ga", 0.4969, 0.5012, 0.6147], ["Ga", 0.6665, 0.8359, 0.6133], ["Ga", 0.4972, 0.0003, 0.6146], ["Ga", 0.6636, 0.3328, 0.6149], ["Ga", 0.8297, 0.6701, 0.6173], ["Ga", 0.834, 0.1713, 0.6142], ["N", 0.1635, 0.6673, 0.6017], ["N", 0.3303, 0.9994, 0.601], ["N", 0.1637, 0.1683, 0.5997], ["N", 0.3308, 0.5009, 0.6001], ["N", 0.4975, 0.8355, 0.6], ["N", 0.499, 0.3347, 0.6004], ["N", 0.664, 0.6668, 0.6009], ["N", 0.8331, 0.0035, 0.5997], ["N", 0.6635, 0.1666, 0.601], ["N", 0.8335, 0.5023, 0.6038], ["N", 0.9977, 0.8347, 0.6021], ["N", 1.0, 0.3396, 0.6008], ["Ga", 0.1654, 0.6661, 0.5586], ["Ga", 0.3328, 0.9994, 0.5581], ["Ga", 0.1658, 0.1668, 0.5577], ["Ga", 0.333, 0.4997, 0.5578], ["Ga", 0.4998, 0.8338, 0.5576], ["Ga", 0.5001, 0.3336, 0.5579], ["Ga", 0.6666, 0.6664, 0.5583], ["Ga", 0.8339, 0.0009, 0.5577], ["Ga", 0.6663, 0.1665, 0.5581], ["Ga", 0.8343, 0.5007, 0.5595], ["Ga", 0.9995, 0.8336, 0.5589], ["Ga", 0.0004, 0.3349, 0.5584], ["N", 0.0, 0.5, 0.5441], ["N", 0.1667, 0.8333, 0.5441], ["N", 0.0, 0.0, 0.5441], ["N", 0.1667, 0.3333, 0.5441], ["N", 0.3333, 0.6667, 0.5441], ["N", 0.3333, 0.1667, 0.5441], ["N", 0.5, 0.5, 0.5441], ["N", 0.6667, 0.8333, 0.5441], ["N", 0.5, 0.0, 0.5441], ["N", 0.6667, 0.3333, 0.5441], ["N", 0.8333, 0.6667, 0.5441], ["N", 0.8333, 0.1667, 0.5441], ["Ga", 0.0, 0.5, 0.5012], ["Ga", 0.1667, 0.8333, 0.5012], ["Ga", 0.0, 0.0, 0.5012], ["Ga", 0.1667, 0.3333, 0.5012], ["Ga", 0.3333, 0.6667, 0.5012], ["Ga", 0.3333, 0.1667, 0.5012], ["Ga", 0.5, 0.5, 0.5012], ["Ga", 0.6667, 0.8333, 0.5012], ["Ga", 0.5, 0.0, 0.5012], ["Ga", 0.6667, 0.3333, 0.5012], ["Ga", 0.8333, 0.6667, 0.5012], ["Ga", 0.8333, 0.1667, 0.5012], ["N", 0.1667, 0.6667, 0.4872], ["N", 0.3333, 1.0, 0.4872], ["N", 0.1667, 0.1667, 0.4872], ["N", 0.3333, 0.5, 0.4872], ["N", 0.5, 0.8333, 0.4872], ["N", 0.5, 0.3333, 0.4872], ["N", 0.6667, 0.6667, 0.4872], ["N", 0.8333, 1.0, 0.4872], ["N", 0.6667, 0.1667, 0.4872], ["N", 0.8333, 0.5, 0.4872], ["N", 0.0, 0.8333, 0.4872], ["N", 1.0, 0.3333, 0.4872], ["Ga", 0.1667, 0.6667, 0.4443], ["Ga", 0.3333, 1.0, 0.4443], ["Ga", 0.1667, 0.1667, 0.4443], ["Ga", 0.3333, 0.5, 0.4443], ["Ga", 0.5, 0.8333, 0.4443], ["Ga", 0.5, 0.3333, 0.4443], ["Ga", 0.6667, 0.6667, 0.4443], ["Ga", 0.8333, 1.0, 0.4443], ["Ga", 0.6667, 0.1667, 0.4443], ["Ga", 0.8333, 0.5, 0.4443], ["Ga", 0.0, 0.8333, 0.4443], ["Ga", 1.0, 0.3333, 0.4443], ["N", 0.0, 0.5, 0.4302], ["N", 0.1667, 0.8333, 0.4302], ["N", 0.0, 0.0, 0.4302], ["N", 0.1667, 0.3333, 0.4302], ["N", 0.3333, 0.6667, 0.4302], ["N", 0.3333, 0.1667, 0.4302], ["N", 0.5, 0.5, 0.4302], ["N", 0.6667, 0.8333, 0.4302], ["N", 0.5, 0.0, 0.4302], ["N", 0.6667, 0.3333, 0.4302], ["N", 0.8333, 0.6667, 0.4302], ["N", 0.8333, 0.1667, 0.4302], ["Ga", 0.0, 0.5, 0.3873], ["Ga", 0.1667, 0.8333, 0.3873], ["Ga", 0.0, 0.0, 0.3873], ["Ga", 0.1667, 0.3333, 0.3873], ["Ga", 0.3333, 0.6667, 0.3873], ["Ga", 0.3333, 0.1667, 0.3873], ["Ga", 0.5, 0.5, 0.3873], ["Ga", 0.6667, 0.8333, 0.3873], ["Ga", 0.5, 0.0, 0.3873], ["Ga", 0.6667, 0.3333, 0.3873], ["Ga", 0.8333, 0.6667, 0.3873], ["Ga", 0.8333, 0.1667, 0.3873], ["N", 0.1667, 0.6667, 0.3733], ["N", 0.3333, 1.0, 0.3733], ["N", 0.1667, 0.1667, 0.3733], ["N", 0.3333, 0.5, 0.3733], ["N", 0.5, 0.8333, 0.3733], ["N", 0.5, 0.3333, 0.3733], ["N", 0.6667, 0.6667, 0.3733], ["N", 0.8333, 1.0, 0.3733], ["N", 0.6667, 0.1667, 0.3733], ["N", 0.8333, 0.5, 0.3733], ["N", 0.0, 0.8333, 0.3733], ["N", 1.0, 0.3333, 0.3733], ["H", 0.3333, 1.0, 0.3509], ["H", 0.1667, 0.1667, 0.3509], ["H", 0.3333, 0.5, 0.3509], ["H", 0.5, 0.8333, 0.3509], ["H", 0.6667, 0.6667, 0.3509], ["H", 0.6667, 0.1667, 0.3509], ["H", 0.8333, 0.5, 0.3509], ["H", 0.0, 0.8333, 0.3509], ["H", 1.0, 0.3333, 0.3509], ["Ga", 0.9982, 0.5038, 0.0018], ["Ga", 0.1668, 0.8366, 0.0013], ["Ga", 0.9983, 0.0025, 0.0005], ["Ga", 0.1631, 0.3363, 0.0001], ["Ga", 0.3302, 0.6658, 0.9996], ["Ga", 0.331, 0.1658, 0.999], ["Ga", 0.5001, 0.5032, 0.0026], ["Ga", 0.6701, 0.8351, 0.9998], ["Ga", 0.5001, 0.0028, 0.0017], ["Ga", 0.6658, 0.3375, 0.9996], ["Ga", 0.8329, 0.6702, 0.9997], ["Ga", 0.8317, 0.1686, 0.9988], ["N", 0.167, 0.6704, 0.0151], ["N", 0.3329, 0.0019, 0.0146], ["N", 0.166, 0.1712, 0.0134], ["N", 0.3308, 0.4996, 0.0144], ["N", 0.4994, 0.8323, 0.0125], ["N", 0.4972, 0.3319, 0.0137], ["N", 0.6683, 0.6697, 0.0153], ["N", 0.8332, 0.0045, 0.0143], ["N", 0.6681, 0.1718, 0.0144], ["N", 0.8313, 0.5022, 0.0141], ["N", 0.999, 0.8367, 0.0146], ["N", 0.9969, 0.3349, 0.0144], ["Ga", 0.1671, 0.6674, 0.0573], ["Ga", 0.3331, 0.0004, 0.0571], ["Ga", 0.1668, 0.1675, 0.0565], ["Ga", 0.3326, 0.4997, 0.0571], ["Ga", 0.5, 0.8326, 0.0564], ["Ga", 0.4996, 0.3323, 0.0567], ["Ga", 0.6677, 0.6677, 0.0574], ["Ga", 0.8335, 0.0009, 0.0568], ["Ga", 0.6679, 0.168, 0.0569], ["Ga", 0.8329, 0.5003, 0.0569], ["Ga", 0.9996, 0.8336, 0.057], ["Ga", 0.9993, 0.3329, 0.057], ["N", 0.0, 0.5, 0.071], ["N", 0.1667, 0.8333, 0.071], ["N", 0.0, 0.0, 0.071], ["N", 0.1667, 0.3333, 0.071], ["N", 0.3333, 0.6667, 0.071], ["N", 0.3333, 0.1667, 0.071], ["N", 0.5, 0.5, 0.071], ["N", 0.6667, 0.8333, 0.071], ["N", 0.5, 0.0, 0.071], ["N", 0.6667, 0.3333, 0.071], ["N", 0.8333, 0.6667, 0.071], ["N", 0.8333, 0.1667, 0.071], ["Ga", 0.0, 0.5, 0.1139], ["Ga", 0.1667, 0.8333, 0.1139], ["Ga", 0.0, 0.0, 0.1139], ["Ga", 0.1667, 0.3333, 0.1139], ["Ga", 0.3333, 0.6667, 0.1139], ["Ga", 0.3333, 0.1667, 0.1139], ["Ga", 0.5, 0.5, 0.1139], ["Ga", 0.6667, 0.8333, 0.1139], ["Ga", 0.5, 0.0, 0.1139], ["Ga", 0.6667, 0.3333, 0.1139], ["Ga", 0.8333, 0.6667, 0.1139], ["Ga", 0.8333, 0.1667, 0.1139], ["N", 0.1667, 0.6667, 0.1279], ["N", 0.3333, 1.0, 0.1279], ["N", 0.1667, 0.1667, 0.1279], ["N", 0.3333, 0.5, 0.1279], ["N", 0.5, 0.8333, 0.1279], ["N", 0.5, 0.3333, 0.1279], ["N", 0.6667, 0.6667, 0.1279], ["N", 0.8333, 1.0, 0.1279], ["N", 0.6667, 0.1667, 0.1279], ["N", 0.8333, 0.5, 0.1279], ["N", 0.0, 0.8333, 0.1279], ["N", 1.0, 0.3333, 0.1279], ["Ga", 0.1667, 0.6667, 0.1708], ["Ga", 0.3333, 1.0, 0.1708], ["Ga", 0.1667, 0.1667, 0.1708], ["Ga", 0.3333, 0.5, 0.1708], ["Ga", 0.5, 0.8333, 0.1708], ["Ga", 0.5, 0.3333, 0.1708], ["Ga", 0.6667, 0.6667, 0.1708], ["Ga", 0.8333, 1.0, 0.1708], ["Ga", 0.6667, 0.1667, 0.1708], ["Ga", 0.8333, 0.5, 0.1708], ["Ga", 0.0, 0.8333, 0.1708], ["Ga", 1.0, 0.3333, 0.1708], ["N", 0.0, 0.5, 0.1848], ["N", 0.1667, 0.8333, 0.1848], ["N", 0.0, 0.0, 0.1848], ["N", 0.1667, 0.3333, 0.1848], ["N", 0.3333, 0.6667, 0.1848], ["N", 0.3333, 0.1667, 0.1848], ["N", 0.5, 0.5, 0.1848], ["N", 0.6667, 0.8333, 0.1848], ["N", 0.5, 0.0, 0.1848], ["N", 0.6667, 0.3333, 0.1848], ["N", 0.8333, 0.6667, 0.1848], ["N", 0.8333, 0.1667, 0.1848], ["Ga", 0.0, 0.5, 0.2277], ["Ga", 0.1667, 0.8333, 0.2277], ["Ga", 0.0, 0.0, 0.2277], ["Ga", 0.1667, 0.3333, 0.2277], ["Ga", 0.3333, 0.6667, 0.2277], ["Ga", 0.3333, 0.1667, 0.2277], ["Ga", 0.5, 0.5, 0.2277], ["Ga", 0.6667, 0.8333, 0.2277], ["Ga", 0.5, 0.0, 0.2277], ["Ga", 0.6667, 0.3333, 0.2277], ["Ga", 0.8333, 0.6667, 0.2277], ["Ga", 0.8333, 0.1667, 0.2277], ["N", 0.1667, 0.6667, 0.2418], ["N", 0.3333, 1.0, 0.2418], ["N", 0.1667, 0.1667, 0.2418], ["N", 0.3333, 0.5, 0.2418], ["N", 0.5, 0.8333, 0.2418], ["N", 0.5, 0.3333, 0.2418], ["N", 0.6667, 0.6667, 0.2418], ["N", 0.8333, 1.0, 0.2418], ["N", 0.6667, 0.1667, 0.2418], ["N", 0.8333, 0.5, 0.2418], ["N", 0.0, 0.8333, 0.2418], ["N", 1.0, 0.3333, 0.2418], ["H", 0.3333, 1.0, 0.2641], ["H", 0.1667, 0.1667, 0.2641], ["H", 0.3333, 0.5, 0.2641], ["H", 0.5, 0.8333, 0.2641], ["H", 0.6667, 0.6667, 0.2641], ["H", 0.6667, 0.1667, 0.2641], ["H", 0.8333, 0.5, 0.2641], ["H", 0.0, 0.8333, 0.2641], ["H", 1.0, 0.3333, 0.2641], ["O", 0.0053, 0.9743, 0.797], ["N", 0.1454, 0.1721, 0.9109], ["O", 0.7048, 0.0693, 0.755], ["O", 0.956, 0.1594, 0.7038], ["Ti", 0.2622, 0.4107, 0.7387], ["N", 0.8317, 0.8986, 0.8518], ["Ti", 0.0963, 0.6813, 0.687], ["Ti", 0.1587, 0.1573, 0.6755], ["O", 0.3075, 0.7847, 0.8757], ["O", 0.7123, 0.8409, 0.9608], ["O", 0.8847, 0.5061, 0.7674], ["N", 0.8425, 0.1952, 0.6557], ["O", 0.0479, 0.4875, 0.8065], ["O", 0.5251, 0.5231, 0.9631], ["Ti", 0.3225, 0.3391, 0.9017], ["O", 0.6986, 0.6725, 0.9145], ["Ti", 0.8322, 0.0329, 0.672], ["Ti", 0.145, 0.1525, 0.7939], ["N", 0.3093, 0.1548, 0.6547], ["N", 0.4675, 0.475, 0.6559], ["O", 0.3132, 0.1659, 0.81], ["O", 0.607, 0.4503, 0.7065], ["O", 0.1928, 0.0395, 0.7032], ["Ti", 0.9831, 0.0605, 0.8764], ["Ti", 0.3353, 0.6177, 0.869], ["O", 0.3432, 0.2962, 0.864], ["O", 0.5384, 0.079, 0.7937], ["Ti", 0.0153, 0.3544, 0.8337], ["B", 0.6105, 0.4427, 0.7365], ["Ti", 0.1102, 0.6943, 0.8708], ["O", 0.3079, 0.4967, 0.898], ["N", 0.4714, 0.1552, 0.7007], ["O", 0.7731, 0.7672, 0.7027], ["Ti", 0.3435, 0.521, 0.6746], ["N", 0.9934, 0.0299, 0.6565], ["O", 0.6663, 0.3439, 0.9575], ["Ti", 0.3123, 0.0065, 0.6789], ["O", 0.516, 0.7673, 0.8077], ["O", 0.4883, 0.6857, 0.6987], ["Ti", 0.4797, 0.2074, 0.7877], ["Ti", 0.4517, 0.0056, 0.8812], ["O", 0.5181, 0.0359, 0.9622], ["N", 0.0824, 0.5089, 0.8661], ["O", 0.8018, 0.6818, 0.8112], ["O", 0.2818, 0.6118, 0.9609], ["O", 0.7028, 0.0049, 0.8104], ["O", 0.1259, 0.3634, 0.9589], ["Ti", 0.5747, 0.9198, 0.776], ["O", 0.1927, 0.4585, 0.7063], ["O", 0.9724, 0.3529, 0.9103], ["O", 0.0089, 0.5912, 0.9059], ["O", 0.3035, 0.0305, 0.8894], ["Ti", 0.0074, 0.7038, 0.9404], ["N", 0.5164, 0.314, 0.7523], ["B", 0.1501, 0.5044, 0.9584], ["O", 0.3229, 0.0418, 0.7569], ["Ti", 0.3016, 0.127, 0.8536], ["Ti", 0.8367, 0.1833, 0.7304], ["O", 0.0041, 0.013, 0.9595], ["O", 0.1541, 0.838, 0.9607], ["O", 0.5085, 0.515, 0.7998], ["Ti", 0.9676, 0.2044, 0.9319], ["O", 0.4744, 0.1118, 0.848], ["O", 0.2784, 0.8466, 0.7063], ["O", 0.4416, 0.5224, 0.741], ["Ti", 0.0173, 0.3492, 0.6761], ["O", 0.995, 0.2115, 0.8635], ["O", 0.1093, 0.0294, 0.8512], ["O", 0.4815, 0.9938, 0.657], ["O", 0.0917, 0.2621, 0.8103], ["N", 0.0305, 0.5168, 0.6621], ["N", 0.7072, 0.5788, 0.7505], ["N", 0.8416, 0.6631, 0.9579], ["N", 0.824, 0.1732, 0.9566], ["O", 0.2963, 0.1385, 0.9593], ["O", 0.6064, 0.99, 0.8595], ["O", 0.2149, 0.2295, 0.7561], ["Ti", 0.9304, 0.6577, 0.7429], ["O", 0.8698, 0.016, 0.9115], ["Ti", 0.6352, 0.17, 0.6826], ["O", 0.6241, 0.8064, 0.7536], ["O", 0.6239, 0.3469, 0.8077], ["Ti", 0.6538, 0.1748, 0.9434], ["Ti", 0.8198, 0.8318, 0.9335], ["O", 0.0356, 0.5267, 0.9608], ["Ti", 0.5268, 0.8466, 0.6759], ["N", 0.1663, 0.3413, 0.6568], ["B", 0.8383, 0.7118, 0.685], ["Ti", 0.2458, 0.8464, 0.7464], ["Ti", 0.1529, 0.036, 0.9355], ["Ti", 0.6504, 0.8634, 0.842], ["O", 0.0673, 0.8099, 0.7603], ["O", 0.3241, 0.3103, 0.7032], ["O", 0.0995, 0.6304, 0.7345], ["Ti", 0.4868, 0.3379, 0.6764], ["O", 0.4922, 0.3777, 0.9146], ["O", 0.8226, 0.2721, 0.8332], ["O", 0.3818, 0.8332, 0.765], ["N", 0.9395, 0.6831, 0.7], ["O", 0.5209, 0.7198, 0.8657], ["O", 0.6596, 0.0118, 0.6978], ["Ti", 0.6182, 0.6843, 0.7279], ["B", 0.0175, 0.4722, 0.8951], ["Ti", 0.6342, 0.5116, 0.9376], ["O", 0.982, 0.3161, 0.7522], ["O", 0.783, 0.2841, 0.7079], ["Ti", 0.0424, 0.4883, 0.7668], ["O", 0.1701, 0.8284, 0.657], ["N", 0.6679, 0.8721, 0.6535], ["Ti", 0.6777, 0.5264, 0.7923], ["O", 0.6264, 0.3027, 0.6556], ["O", 0.0126, 0.8494, 0.9167], ["O", 0.5852, 0.1205, 0.9063], ["O", 0.356, 0.6742, 0.6542], ["O", 0.0361, 0.7597, 0.8459], ["Ti", 0.6513, 0.125, 0.8282], ["Ti", 0.9402, 0.8504, 0.8283], ["Ti", 0.3926, 0.5838, 0.7985], ["O", 0.2431, 0.5151, 0.7701], ["O", 0.2978, 0.5324, 0.8327], ["O", 0.81, 0.6864, 0.6564], ["Ti", 0.3476, 0.1787, 0.731]]}, "structure_after_r2scan": {"lattice_angstrom": [[9.567, 5.524, 0.0], [-9.567, 5.524, 0.0], [0.0, 0.0, 45.617]], "sites_fractional": [["Ga", 0.0052, 0.5008, 0.6189], ["Ga", 0.166, 0.8308, 0.6155], ["Ga", 0.0007, 0.0011, 0.6153], ["Ga", 0.1676, 0.332, 0.6145], ["Ga", 0.3354, 0.6667, 0.6136], ["Ga", 0.3318, 0.1653, 0.6134], ["Ga", 0.4998, 0.4986, 0.6146], ["Ga", 0.6694, 0.8342, 0.6136], ["Ga", 0.4997, 0.9978, 0.6148], ["Ga", 0.666, 0.3309, 0.6149], ["Ga", 0.8333, 0.6676, 0.6166], ["Ga", 0.8369, 0.1701, 0.6141], ["N", 0.1671, 0.6657, 0.6016], ["N", 0.333, 0.997, 0.601], ["N", 0.1666, 0.1663, 0.5998], ["N", 0.3338, 0.4999, 0.6003], ["N", 0.5006, 0.8336, 0.6003], ["N", 0.5012, 0.3322, 0.6004], ["N", 0.6671, 0.6653, 0.601], ["N", 0.8355, 0.002, 0.5999], ["N", 0.6658, 0.1648, 0.6011], ["N", 0.8362, 0.4996, 0.6034], ["N", 0.0006, 0.8328, 0.6019], ["N", 0.0032, 0.3378, 0.6008], ["Ga", 0.166, 0.6659, 0.5586], ["Ga", 0.3331, 0.9992, 0.5582], ["Ga", 0.1662, 0.1667, 0.5577], ["Ga", 0.3332, 0.4996, 0.5579], ["Ga", 0.5001, 0.8336, 0.5578], ["Ga", 0.5003, 0.3334, 0.5579], ["Ga", 0.6669, 0.6663, 0.5583], ["Ga", 0.8341, 0.0007, 0.5578], ["Ga", 0.6665, 0.1663, 0.5582], ["Ga", 0.8346, 0.5002, 0.5594], ["Ga", 1.0, 0.8335, 0.5587], ["Ga", 0.0008, 0.3348, 0.5584], ["N", 0.0, 0.5, 0.5441], ["N", 0.1667, 0.8333, 0.5441], ["N", 0.0, 0.0, 0.5441], ["N", 0.1667, 0.3333, 0.5441], ["N", 0.3333, 0.6667, 0.5441], ["N", 0.3333, 0.1667, 0.5441], ["N", 0.5, 0.5, 0.5441], ["N", 0.6667, 0.8333, 0.5441], ["N", 0.5, 0.0, 0.5441], ["N", 0.6667, 0.3333, 0.5441], ["N", 0.8333, 0.6667, 0.5441], ["N", 0.8333, 0.1667, 0.5441], ["Ga", 0.0, 0.5, 0.5012], ["Ga", 0.1667, 0.8333, 0.5012], ["Ga", 0.0, 0.0, 0.5012], ["Ga", 0.1667, 0.3333, 0.5012], ["Ga", 0.3333, 0.6667, 0.5012], ["Ga", 0.3333, 0.1667, 0.5012], ["Ga", 0.5, 0.5, 0.5012], ["Ga", 0.6667, 0.8333, 0.5012], ["Ga", 0.5, 0.0, 0.5012], ["Ga", 0.6667, 0.3333, 0.5012], ["Ga", 0.8333, 0.6667, 0.5012], ["Ga", 0.8333, 0.1667, 0.5012], ["N", 0.1667, 0.6667, 0.4872], ["N", 0.3333, 1.0, 0.4872], ["N", 0.1667, 0.1667, 0.4872], ["N", 0.3333, 0.5, 0.4872], ["N", 0.5, 0.8333, 0.4872], ["N", 0.5, 0.3333, 0.4872], ["N", 0.6667, 0.6667, 0.4872], ["N", 0.8333, 1.0, 0.4872], ["N", 0.6667, 0.1667, 0.4872], ["N", 0.8333, 0.5, 0.4872], ["N", 0.0, 0.8333, 0.4872], ["N", 1.0, 0.3333, 0.4872], ["Ga", 0.1667, 0.6667, 0.4443], ["Ga", 0.3333, 1.0, 0.4443], ["Ga", 0.1667, 0.1667, 0.4443], ["Ga", 0.3333, 0.5, 0.4443], ["Ga", 0.5, 0.8333, 0.4443], ["Ga", 0.5, 0.3333, 0.4443], ["Ga", 0.6667, 0.6667, 0.4443], ["Ga", 0.8333, 1.0, 0.4443], ["Ga", 0.6667, 0.1667, 0.4443], ["Ga", 0.8333, 0.5, 0.4443], ["Ga", 0.0, 0.8333, 0.4443], ["Ga", 1.0, 0.3333, 0.4443], ["N", 0.0, 0.5, 0.4302], ["N", 0.1667, 0.8333, 0.4302], ["N", 0.0, 0.0, 0.4302], ["N", 0.1667, 0.3333, 0.4302], ["N", 0.3333, 0.6667, 0.4302], ["N", 0.3333, 0.1667, 0.4302], ["N", 0.5, 0.5, 0.4302], ["N", 0.6667, 0.8333, 0.4302], ["N", 0.5, 0.0, 0.4302], ["N", 0.6667, 0.3333, 0.4302], ["N", 0.8333, 0.6667, 0.4302], ["N", 0.8333, 0.1667, 0.4302], ["Ga", 0.0, 0.5, 0.3873], ["Ga", 0.1667, 0.8333, 0.3873], ["Ga", 0.0, 0.0, 0.3873], ["Ga", 0.1667, 0.3333, 0.3873], ["Ga", 0.3333, 0.6667, 0.3873], ["Ga", 0.3333, 0.1667, 0.3873], ["Ga", 0.5, 0.5, 0.3873], ["Ga", 0.6667, 0.8333, 0.3873], ["Ga", 0.5, 0.0, 0.3873], ["Ga", 0.6667, 0.3333, 0.3873], ["Ga", 0.8333, 0.6667, 0.3873], ["Ga", 0.8333, 0.1667, 0.3873], ["N", 0.1667, 0.6667, 0.3733], ["N", 0.3333, 1.0, 0.3733], ["N", 0.1667, 0.1667, 0.3733], ["N", 0.3333, 0.5, 0.3733], ["N", 0.5, 0.8333, 0.3733], ["N", 0.5, 0.3333, 0.3733], ["N", 0.6667, 0.6667, 0.3733], ["N", 0.8333, 1.0, 0.3733], ["N", 0.6667, 0.1667, 0.3733], ["N", 0.8333, 0.5, 0.3733], ["N", 0.0, 0.8333, 0.3733], ["N", 1.0, 0.3333, 0.3733], ["H", 0.3333, 1.0, 0.3509], ["H", 0.1667, 0.1667, 0.3509], ["H", 0.3333, 0.5, 0.3509], ["H", 0.5, 0.8333, 0.3509], ["H", 0.6667, 0.6667, 0.3509], ["H", 0.6667, 0.1667, 0.3509], ["H", 0.8333, 0.5, 0.3509], ["H", 0.0, 0.8333, 0.3509], ["H", 1.0, 0.3333, 0.3509], ["Ga", 0.998, 0.5012, 0.0017], ["Ga", 0.1666, 0.8347, 0.0012], ["Ga", 0.999, 0.0034, 0.0006], ["Ga", 0.1636, 0.3337, 0.0004], ["Ga", 0.3297, 0.663, 0.9992], ["Ga", 0.3322, 0.1649, 0.9998], ["Ga", 0.5007, 0.5008, 0.002], ["Ga", 0.6713, 0.833, 0.9991], ["Ga", 0.4995, 0.0003, 0.0015], ["Ga", 0.6664, 0.3344, 0.9995], ["Ga", 0.8336, 0.6674, 0.9991], ["Ga", 0.8316, 0.167, 0.9988], ["N", 0.167, 0.6687, 0.0148], ["N", 0.3328, 0.9995, 0.0147], ["N", 0.167, 0.17, 0.0139], ["N", 0.3319, 0.4981, 0.0142], ["N", 0.4999, 0.8298, 0.0121], ["N", 0.4989, 0.3309, 0.0139], ["N", 0.669, 0.6675, 0.0148], ["N", 0.8328, 0.0027, 0.0141], ["N", 0.6676, 0.169, 0.0143], ["N", 0.8319, 0.5002, 0.0141], ["N", 0.9989, 0.836, 0.014], ["N", 0.997, 0.333, 0.0145], ["Ga", 0.1671, 0.6672, 0.0572], ["Ga", 0.3332, 1.0, 0.0572], ["Ga", 0.1668, 0.1674, 0.0568], ["Ga", 0.3329, 0.4996, 0.057], ["Ga", 0.5001, 0.8323, 0.0561], ["Ga", 0.4999, 0.3325, 0.0568], ["Ga", 0.6678, 0.6674, 0.057], ["Ga", 0.8333, 0.0007, 0.0567], ["Ga", 0.6677, 0.1678, 0.0568], ["Ga", 0.8329, 0.5001, 0.0569], ["Ga", 0.9994, 0.8334, 0.0567], ["Ga", 0.9991, 0.3327, 0.057], ["N", 0.0, 0.5, 0.071], ["N", 0.1667, 0.8333, 0.071], ["N", 0.0, 0.0, 0.071], ["N", 0.1667, 0.3333, 0.071], ["N", 0.3333, 0.6667, 0.071], ["N", 0.3333, 0.1667, 0.071], ["N", 0.5, 0.5, 0.071], ["N", 0.6667, 0.8333, 0.071], ["N", 0.5, 0.0, 0.071], ["N", 0.6667, 0.3333, 0.071], ["N", 0.8333, 0.6667, 0.071], ["N", 0.8333, 0.1667, 0.071], ["Ga", 0.0, 0.5, 0.1139], ["Ga", 0.1667, 0.8333, 0.1139], ["Ga", 0.0, 0.0, 0.1139], ["Ga", 0.1667, 0.3333, 0.1139], ["Ga", 0.3333, 0.6667, 0.1139], ["Ga", 0.3333, 0.1667, 0.1139], ["Ga", 0.5, 0.5, 0.1139], ["Ga", 0.6667, 0.8333, 0.1139], ["Ga", 0.5, 0.0, 0.1139], ["Ga", 0.6667, 0.3333, 0.1139], ["Ga", 0.8333, 0.6667, 0.1139], ["Ga", 0.8333, 0.1667, 0.1139], ["N", 0.1667, 0.6667, 0.1279], ["N", 0.3333, 1.0, 0.1279], ["N", 0.1667, 0.1667, 0.1279], ["N", 0.3333, 0.5, 0.1279], ["N", 0.5, 0.8333, 0.1279], ["N", 0.5, 0.3333, 0.1279], ["N", 0.6667, 0.6667, 0.1279], ["N", 0.8333, 1.0, 0.1279], ["N", 0.6667, 0.1667, 0.1279], ["N", 0.8333, 0.5, 0.1279], ["N", 0.0, 0.8333, 0.1279], ["N", 1.0, 0.3333, 0.1279], ["Ga", 0.1667, 0.6667, 0.1708], ["Ga", 0.3333, 1.0, 0.1708], ["Ga", 0.1667, 0.1667, 0.1708], ["Ga", 0.3333, 0.5, 0.1708], ["Ga", 0.5, 0.8333, 0.1708], ["Ga", 0.5, 0.3333, 0.1708], ["Ga", 0.6667, 0.6667, 0.1708], ["Ga", 0.8333, 1.0, 0.1708], ["Ga", 0.6667, 0.1667, 0.1708], ["Ga", 0.8333, 0.5, 0.1708], ["Ga", 0.0, 0.8333, 0.1708], ["Ga", 1.0, 0.3333, 0.1708], ["N", 0.0, 0.5, 0.1848], ["N", 0.1667, 0.8333, 0.1848], ["N", 0.0, 0.0, 0.1848], ["N", 0.1667, 0.3333, 0.1848], ["N", 0.3333, 0.6667, 0.1848], ["N", 0.3333, 0.1667, 0.1848], ["N", 0.5, 0.5, 0.1848], ["N", 0.6667, 0.8333, 0.1848], ["N", 0.5, 0.0, 0.1848], ["N", 0.6667, 0.3333, 0.1848], ["N", 0.8333, 0.6667, 0.1848], ["N", 0.8333, 0.1667, 0.1848], ["Ga", 0.0, 0.5, 0.2277], ["Ga", 0.1667, 0.8333, 0.2277], ["Ga", 0.0, 0.0, 0.2277], ["Ga", 0.1667, 0.3333, 0.2277], ["Ga", 0.3333, 0.6667, 0.2277], ["Ga", 0.3333, 0.1667, 0.2277], ["Ga", 0.5, 0.5, 0.2277], ["Ga", 0.6667, 0.8333, 0.2277], ["Ga", 0.5, 0.0, 0.2277], ["Ga", 0.6667, 0.3333, 0.2277], ["Ga", 0.8333, 0.6667, 0.2277], ["Ga", 0.8333, 0.1667, 0.2277], ["N", 0.1667, 0.6667, 0.2418], ["N", 0.3333, 1.0, 0.2418], ["N", 0.1667, 0.1667, 0.2418], ["N", 0.3333, 0.5, 0.2418], ["N", 0.5, 0.8333, 0.2418], ["N", 0.5, 0.3333, 0.2418], ["N", 0.6667, 0.6667, 0.2418], ["N", 0.8333, 1.0, 0.2418], ["N", 0.6667, 0.1667, 0.2418], ["N", 0.8333, 0.5, 0.2418], ["N", 0.0, 0.8333, 0.2418], ["N", 1.0, 0.3333, 0.2418], ["H", 0.3333, 1.0, 0.2641], ["H", 0.1667, 0.1667, 0.2641], ["H", 0.3333, 0.5, 0.2641], ["H", 0.5, 0.8333, 0.2641], ["H", 0.6667, 0.6667, 0.2641], ["H", 0.6667, 0.1667, 0.2641], ["H", 0.8333, 0.5, 0.2641], ["H", 0.0, 0.8333, 0.2641], ["H", 1.0, 0.3333, 0.2641], ["O", 0.0213, 0.958, 0.7958], ["N", 0.169, 0.1475, 0.9084], ["O", 0.7121, 0.0572, 0.7544], ["O", 0.9628, 0.1542, 0.7035], ["Ti", 0.2719, 0.3978, 0.7389], ["N", 0.8534, 0.8813, 0.8517], ["Ti", 0.1075, 0.6752, 0.6863], ["Ti", 0.1652, 0.1501, 0.6756], ["O", 0.3396, 0.7588, 0.871], ["O", 0.7168, 0.8333, 0.9604], ["O", 0.8991, 0.5048, 0.7701], ["N", 0.8507, 0.1895, 0.6555], ["O", 0.0583, 0.4688, 0.8072], ["O", 0.5258, 0.5086, 0.9624], ["Ti", 0.344, 0.3147, 0.8994], ["O", 0.6982, 0.6615, 0.9142], ["Ti", 0.8406, 0.029, 0.672], ["Ti", 0.1616, 0.1348, 0.7942], ["N", 0.3163, 0.1514, 0.6549], ["N", 0.4715, 0.4671, 0.6556], ["O", 0.3324, 0.1437, 0.8088], ["O", 0.6063, 0.4478, 0.7072], ["O", 0.202, 0.0333, 0.7029], ["Ti", 0.0041, 0.0477, 0.8768], ["Ti", 0.3592, 0.5906, 0.8642], ["O", 0.3755, 0.2673, 0.8631], ["O", 0.5489, 0.0528, 0.7935], ["Ti", 0.0332, 0.336, 0.8338], ["B", 0.6225, 0.4313, 0.7367], ["Ti", 0.1431, 0.6846, 0.8692], ["O", 0.3275, 0.4682, 0.8937], ["N", 0.4795, 0.1471, 0.7001], ["O", 0.7833, 0.7541, 0.7023], ["Ti", 0.3499, 0.5149, 0.6748], ["N", 0.0013, 0.0248, 0.6565], ["O", 0.6696, 0.3358, 0.9579], ["Ti", 0.3198, 0.0005, 0.6785], ["O", 0.533, 0.7428, 0.804], ["O", 0.4948, 0.6701, 0.699], ["Ti", 0.5012, 0.19, 0.7869], ["Ti", 0.472, 0.9762, 0.8786], ["O", 0.516, 0.0271, 0.9619], ["N", 0.1033, 0.4949, 0.8658], ["O", 0.8277, 0.6709, 0.8107], ["O", 0.2789, 0.6023, 0.9608], ["O", 0.7213, 0.9816, 0.8083], ["O", 0.1228, 0.3539, 0.9594], ["Ti", 0.5864, 0.8996, 0.7747], ["O", 0.2017, 0.4494, 0.7066], ["O", 0.9845, 0.3445, 0.9102], ["O", 0.041, 0.592, 0.905], ["O", 0.3073, 0.9757, 0.8834], ["Ti", 0.0114, 0.6978, 0.939], ["N", 0.5327, 0.2995, 0.7516], ["B", 0.1471, 0.4947, 0.9583], ["O", 0.3375, 0.028, 0.7555], ["Ti", 0.3185, 0.0963, 0.8513], ["Ti", 0.8387, 0.1734, 0.7298], ["O", 0.0103, 0.0275, 0.9597], ["O", 0.1521, 0.835, 0.9604], ["O", 0.5389, 0.4969, 0.8002], ["Ti", 0.9647, 0.1912, 0.933], ["O", 0.4979, 0.0901, 0.8469], ["O", 0.2902, 0.8377, 0.7053], ["O", 0.4512, 0.5158, 0.7475], ["Ti", 0.0275, 0.3444, 0.6761], ["O", 0.0223, 0.2012, 0.8643], ["O", 0.1261, 0.0168, 0.8491], ["O", 0.4894, 0.9874, 0.6568], ["O", 0.1062, 0.2432, 0.8103], ["N", 0.0407, 0.5105, 0.6614], ["N", 0.7223, 0.5658, 0.7503], ["N", 0.8451, 0.6536, 0.9573], ["N", 0.8202, 0.1645, 0.9563], ["O", 0.302, 0.1352, 0.9604], ["O", 0.628, 0.9647, 0.8581], ["O", 0.2285, 0.218, 0.7566], ["Ti", 0.9445, 0.6502, 0.7433], ["O", 0.8825, 0.0118, 0.9111], ["Ti", 0.6421, 0.1647, 0.682], ["O", 0.646, 0.7993, 0.7507], ["O", 0.648, 0.3252, 0.806], ["Ti", 0.65, 0.1642, 0.9425], ["Ti", 0.8191, 0.8196, 0.9322], ["O", 0.0338, 0.519, 0.9608], ["Ti", 0.535, 0.8382, 0.6769], ["N", 0.172, 0.3335, 0.6567], ["B", 0.8504, 0.7017, 0.6846], ["Ti", 0.2585, 0.8315, 0.7454], ["Ti", 0.154, 0.0255, 0.9383], ["Ti", 0.6733, 0.8401, 0.8396], ["O", 0.0834, 0.803, 0.7598], ["O", 0.333, 0.3052, 0.704], ["O", 0.1086, 0.6192, 0.7344], ["Ti", 0.4924, 0.3331, 0.6763], ["O", 0.514, 0.3602, 0.9142], ["O", 0.8411, 0.2467, 0.8335], ["O", 0.3959, 0.8152, 0.7628], ["N", 0.9511, 0.6739, 0.6999], ["O", 0.5454, 0.69, 0.8615], ["O", 0.6681, 0.0065, 0.6976], ["Ti", 0.6313, 0.6675, 0.727], ["B", 0.039, 0.4649, 0.8947], ["Ti", 0.6396, 0.5003, 0.9378], ["O", 0.9805, 0.3043, 0.7525], ["O", 0.7864, 0.2779, 0.7078], ["Ti", 0.0526, 0.476, 0.7679], ["O", 0.1776, 0.823, 0.6566], ["N", 0.6749, 0.8635, 0.6542], ["Ti", 0.7091, 0.5112, 0.7919], ["O", 0.632, 0.3001, 0.6556], ["O", 0.009, 0.8414, 0.9171], ["O", 0.5928, 0.0983, 0.9055], ["O", 0.3632, 0.67, 0.6547], ["O", 0.0692, 0.7492, 0.8442], ["Ti", 0.6704, 0.1004, 0.8269], ["Ti", 0.9653, 0.837, 0.8277], ["Ti", 0.4191, 0.5602, 0.7935], ["O", 0.2435, 0.4939, 0.7697], ["O", 0.3179, 0.5076, 0.8283], ["O", 0.8229, 0.6763, 0.656], ["Ti", 0.3593, 0.168, 0.7314]]}, "definitions": "The barrier for holes is the channel's valence edge less the insulator's, and that for electrons is the insulator's conduction edge less the channel's. By our own rule, the glass's valence edge passes over one filled level for every 20 anions, which in oxides usually puts it 0.2 to 0.7 eV under the highest, and with nitrogen can put it further. Its conduction edge passes over up to as many empty levels that are spread over fewer than ten atoms.", "run_times": ["r²SCAN and HSE06 on the channel's crystal (4 atoms): 11 s on 16 vCPUs (Intel Xeon).", "melt, quench and vibrations of the glass with PET-MAD, 6 runs (108 atoms): 2,023 to 2,277 s each on 4 vCPUs (AMD EPYC).", "r²SCAN relaxation of the glass in the DFT code, 6 runs (108 atoms): 264 to 528 s each on 16 vCPUs (Intel Xeon).", "levels of the glass in the DFT code, once with HSE06 and twice with dielectric-dependent PBE0, 6 runs (108 atoms): 403 to 720 s each on 16 vCPUs (Intel Xeon).", "melt and quench of the insulator on the channel with PET-MAD, 10 runs (290 atoms): 807 to 1,918 s each on 16 vCPUs (AMD EPYC, Intel Xeon).", "r²SCAN relaxation of the stack in the DFT code, 10 runs (380 atoms): 521 to 1,030 s each on 16 vCPUs (Intel Xeon)."]}